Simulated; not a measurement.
{"material": "amorphous Mo₇₂Al₂₈", "nominal_atomic_percent": {"Al": 28.0, "Mo": 72.0}, "how_its_cells_were_made": "The learned potential PET-MAD-S 1.6 cooled 6 melts of about 100 atoms (starting temperature 2300 to 2600 K) at 26 to 87 K/ps, with its pressure corrected to DFT's, to 45% of their starting temperature, and then to 300 K in a few ps. VASP, in r²SCAN at one k-point, without spin, then relaxed each glass's atoms and volume at 0 K. So fast a quench leaves more disorder than a real glass has, and the composition may really crystallise or unmix.", "cell": "Number 4 of 6. One cell's values scatter about the glass's.", "atoms_in_the_cell": {"Al": 28, "Mo": 72}, "structure": {"method": "A learned potential's quench, relaxed in r²SCAN by VASP.", "cubic_cell_side_angstrom": 11.63, "positions_angstrom": {"Al": [[6.81, 8.22, 10.52], [9.08, 3.8, 2.8], [4.83, 8.06, 6.54], [6.53, 11.51, 4.61], [0.83, 0.8, 7.33], [11.58, 10.9, 3.57], [11.14, 9.2, 1.91], [4.81, 3.87, 8.38], [8.8, 6.0, 0.17], [3.99, 0.03, 9.62], [0.72, 3.67, 10.28], [6.98, 9.12, 5.42], [7.17, 10.94, 0.52], [9.17, 10.93, 5.23], [8.67, 1.62, 4.03], [10.82, 1.79, 11.11], [5.76, 3.93, 3.81], [8.28, 6.81, 5.47], [2.09, 7.66, 9.25], [10.93, 3.83, 6.03], [7.64, 3.47, 8.06], [11.1, 7.26, 6.22], [1.49, 6.13, 2.87], [4.21, 8.25, 2.25], [0.16, 6.13, 10.82], [6.26, 5.49, 6.72], [7.2, 3.08, 10.5], [3.38, 6.82, 4.56]], "Mo": [[10.76, 4.13, 0.84], [3.45, 2.7, 10.4], [4.41, 9.08, 9.06], [7.25, 5.56, 9.67], [9.58, 7.18, 9.3], [8.1, 6.36, 2.81], [2.89, 3.91, 3.39], [4.95, 11.28, 2.36], [11.58, 9.98, 6.06], [8.08, 4.09, 5.26], [8.69, 10.88, 2.71], [5.97, 1.49, 8.67], [1.96, 1.11, 3.09], [4.27, 9.69, 4.49], [8.84, 9.85, 9.66], [6.55, 1.68, 2.58], [10.8, 1.51, 2.23], [9.21, 8.9, 6.91], [5.94, 6.81, 4.05], [5.06, 4.56, 11.22], [2.21, 9.87, 10.73], [2.27, 10.36, 8.01], [11.53, 8.89, 8.47], [4.2, 1.29, 4.49], [8.69, 8.57, 0.94], [1.67, 2.49, 5.4], [8.59, 0.99, 9.72], [6.78, 9.11, 2.73], [0.94, 8.38, 4.1], [3.48, 1.49, 7.4], [1.36, 5.45, 5.55], [9.03, 1.94, 6.58], [5.63, 1.29, 11.45], [10.99, 8.63, 11.07], [3.91, 7.17, 11.3], [2.75, 5.23, 9.79], [6.26, 6.92, 1.05], [10.49, 5.8, 4.11], [4.38, 5.58, 2.19], [0.66, 11.32, 0.71], [1.43, 2.4, 0.9], [4.86, 10.9, 6.81], [6.4, 10.67, 9.54], [3.93, 3.87, 5.81], [1.6, 1.15, 9.86], [1.89, 3.48, 7.83], [9.64, 4.1, 10.1], [7.44, 11.17, 7.27], [7.17, 7.91, 7.92], [10.77, 2.56, 8.45], [3.2, 0.41, 0.54], [0.24, 3.69, 3.34], [0.35, 5.56, 8.16], [2.02, 8.17, 6.54], [8.53, 1.83, 0.88], [4.33, 2.68, 1.65], [9.78, 11.08, 0.36], [6.09, 2.3, 6.05], [11.1, 1.22, 5.08], [10.0, 11.43, 7.66], [11.34, 11.16, 9.75], [3.31, 5.94, 7.25], [1.68, 8.03, 0.85], [6.97, 4.14, 1.2], [10.82, 6.65, 1.77], [2.27, 10.08, 2.39], [4.73, 9.85, 0.04], [2.23, 4.85, 0.68], [5.04, 6.59, 8.97], [9.22, 5.44, 7.46], [9.69, 8.57, 3.99], [2.23, 11.18, 5.34]]}}, "density": {"method": "The volume that VASP's r²SCAN gave after the learned potential's quench.", "known_error": "Against 31 measured amorphous metals it was 3% high on average, and its root-mean-square error in a change was 9%.", "g_per_cm3": 8.09}, "resistivity": {"method": "Calculated by the Kubo–Greenwood formula, in r²SCAN without spin, by our plane-wave PAW DFT code, at 500 eV on a shifted 3×3×3 mesh. The formula's delta function is broadened to a half-width of 0.1 eV at 1/e of its height. The conductivity is averaged over the axes. The structure is VASP's relaxed one, with no thermal motion, so the temperature enters only by the Fermi function. Spin–orbit coupling, localisation beyond the cell, and a real sample's impurities, voids and surfaces are left out.", "known_error": "It narrowly missed our bar on 93 measured amorphous metals with under 40% of Mn, Fe and Co. It was about 10% low on average, and the root-mean-square error of the logarithm was 26% (32% among films), against 53% for one constant. By a split made afterwards, the 71 that are based on transition metals give 21% against 28%, with 83% of clearly different pairs in the right order, where our bar is 85%. All ten that measure over 300 µΩ cm came out at 0.4 to 0.7 of that. Only one of the 93 held nitrogen, and none was a boride or phosphide of an early transition metal.", "at_300_k_microohm_cm": 136.0, "at_other_broadenings_microohm_cm": {"0.05 eV": 134.0, "0.2 eV": 139.0, "0.4 eV": 136.0}, "notes_on_the_results": {"cautions": ["Among the checked alloys that were calculated at 100 to 200 µΩ cm, one constant did as well as this method (22%), so a small difference from another such alloy may not be real."]}}, "density_of_states": {"method": "Our sums over the same levels, in r²SCAN without spin, by our plane-wave PAW DFT code, each broadened by exp(−x²/s²) with s = 0.15 eV, and counting both spins.", "known_error": "It wasn't checked against measurements. A measured Sommerfeld coefficient is larger than the bare one, by the electrons' coupling to vibrations and spins.", "at_the_fermi_level_per_ev_and_atom": 0.67}, "run_times": ["r²SCAN ground state and Kubo–Greenwood sums in our DFT code (100 atoms): 187 s on 16 vCPUs (AMD EPYC)."]}